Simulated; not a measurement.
{"formula": "Sr2RhHfO6", "space_group": "Fm-3m", "property": "plasma frequency and Fermi velocity", "method": {"name": "r²SCAN", "program": "The DFT code and BoltzTraP2 26.3.1", "known_error": "In our tests on 28 metals, its plasma frequencies missed the measured ones by 13% in the median and were mostly too high, most of all in the magnets Fe and FeSn, at 1.7 and 2.6 times the measured."}, "notes": ["BoltzTraP2 interpolated the bands from 364 irreducible k-points. The sums over the Fermi surface are at 300 K, without spin–orbit coupling. The plasma frequency is Drude's, unscreened. All electrons are taken to have one mean free path λ, which isn't calculated. Correlations that make electrons heavier are left out.", "These are the figures of the magnetic order that is given, and can change much with that order.", "The remaining notes are on the crystal's structure and ground state.", "Without a U, r²SCAN can turn an insulating oxide or halide with moments into a metal.", "The magnetic orders were compared without spin–orbit coupling, which is strong on Rh, and can change which is lowest.", "r²SCAN can give a metal moments that are too large, or that the real one lacks, and can choose the wrong order."], "caution": "The crystal's structure or ground state is in some doubt; see the notes after the results.", "values": {"plasma_frequency_eV": 2.01, "rms_fermi_velocity_1e5_m_per_s": 2.5, "resistivity_times_mean_free_path_1e-16_ohm_m2": 31.2, "spin_polarisation_of_current_percent": -100}, "structure": {"cell": {"a": 8.019}, "sites": [["Sr", "8c", 0.25, 0.25, 0.25], ["Rh", "4a", 0, 0, 0], ["Hf", "4b", 0.5, 0.5, 0.5], ["O", "24e", 0.2456, 0, 0]], "relaxed_in": "r²SCAN", "starting_structure": "a calculated one from the Alexandria database"}, "ground_state": {"method": "r²SCAN", "program": "dft", "energy_above_hull_meV_per_atom": 9, "magnetic_order": "ferromagnetic"}, "notes_on_the_results": {"notes": ["The mean plasma frequency is 0.01 eV for the majority spin and 2.01 eV for the minority spin, which add in squares. In these sums the two spins have 0.00 and 0.32 states per eV and atom. With one relaxation time, the current's spin polarisation is 100%, in favour of the minority spin.", "The remaining notes are on the crystal's structure and ground state.", "The Rh ions lie on a symmetry axis and, by a rough count from the net moment, may have their d level partly filled. Uniform strains that split it led to no clearly lower state, but no run started from a Jahn–Teller distortion that alternates from ion to ion. So r²SCAN could have missed a gap that needs such a distortion, or an order of the orbitals or charges."]}, "run_times": {"this_property": ["r²SCAN single point with band energies, 7 runs (10 atoms, 1,024 k-points, spin-polarised): from 6 s (bands at 29 k-points) to 21 s (bands at 320 k-points) on 16 vCPUs (AMD EPYC), summing to 99 s.", "BoltzTraP2, band interpolation and Boltzmann transport, 4 runs (10 atoms, 5 bands): from 3 s (29 irreducible k-points) to 6 s (364 irreducible k-points) on 4 vCPUs (Intel Xeon), summing to 17 s.", "Together these used 28 vCPU-minutes."]}}